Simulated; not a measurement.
{"material": "amorphous In₆₆Al₃₄ oxide", "nominal_atomic_percent": {"Al": 13.6, "In": 26.4, "O": 60.0}, "how_its_cells_were_made": "The learned potential PET-MAD-S 1.6 cooled 6 melts of about 100 atoms (starting temperature 3400 to 3700 K) at 74 to 81 K/ps, with its pressure corrected to DFT's, to 45% of their starting temperature, and then to 300 K in a few ps. VASP, in r²SCAN+rVV10 without spin, then relaxed each glass's atoms and volume at 0 K. Springs kept the hot anions from pairing. So fast a quench leaves more disorder than a real glass has, and the composition may really crystallise or unmix.", "cell": "Number 1 of 6. One cell's values scatter about the glass's.", "atoms_in_the_cell": {"Al": 14, "In": 26, "O": 60}, "structure": {"method": "A learned potential's quench, last relaxed in r²SCAN+rVV10 by our DFT code.", "cubic_cell_side_angstrom": 10.734, "positions_angstrom": {"Al": [[8.78, 8.56, 2.15], [6.81, 9.27, 9.94], [7.78, 7.83, 7.35], [10.64, 10.59, 2.58], [9.28, 3.76, 9.37], [4.25, 3.0, 6.09], [10.01, 1.18, 10.66], [6.07, 6.4, 9.25], [0.75, 4.75, 4.14], [8.6, 0.2, 8.06], [5.39, 6.12, 5.99], [2.14, 7.41, 5.61], [1.58, 1.87, 5.39], [9.24, 4.17, 1.6]], "In": [[5.98, 8.77, 4.38], [10.56, 9.85, 5.38], [9.16, 7.02, 10.27], [3.67, 6.22, 3.18], [3.19, 5.41, 7.64], [1.6, 2.82, 2.15], [8.07, 0.85, 3.3], [0.73, 9.1, 8.46], [0.98, 7.69, 2.4], [6.23, 3.46, 3.54], [4.37, 4.37, 0.37], [10.46, 5.94, 6.99], [1.34, 2.54, 8.24], [4.42, 8.91, 7.41], [6.9, 3.92, 7.55], [3.11, 10.13, 3.75], [6.44, 6.52, 1.77], [3.58, 8.02, 10.53], [4.93, 0.54, 1.5], [9.23, 2.86, 5.85], [8.28, 6.05, 4.47], [1.35, 5.54, 10.31], [7.14, 1.96, 0.06], [1.99, 0.16, 0.41], [6.07, 0.74, 6.08], [4.49, 1.15, 9.12]], "O": [[1.68, 3.19, 4.24], [1.33, 4.7, 8.31], [7.87, 5.0, 2.5], [5.27, 2.61, 7.51], [7.56, 3.48, 9.43], [10.08, 0.76, 4.03], [4.9, 4.59, 2.45], [2.76, 8.76, 8.68], [2.58, 8.02, 4.02], [10.06, 10.29, 7.33], [7.61, 8.23, 0.5], [9.22, 4.27, 7.63], [7.97, 2.67, 4.3], [5.04, 2.43, 10.68], [5.35, 6.72, 4.27], [6.28, 0.03, 10.65], [6.17, 5.48, 10.71], [2.78, 2.29, 6.63], [1.7, 0.19, 5.0], [4.12, 4.71, 5.84], [8.96, 7.25, 6.17], [0.25, 2.15, 6.49], [6.25, 7.77, 6.48], [6.83, 4.94, 5.59], [3.82, 10.12, 0.07], [0.36, 1.23, 1.4], [10.17, 8.84, 3.52], [1.41, 5.8, 5.67], [4.47, 7.13, 1.49], [5.11, 2.18, 4.82], [5.49, 5.55, 7.82], [1.46, 9.76, 2.2], [10.67, 7.11, 8.83], [7.58, 7.71, 3.21], [7.33, 10.32, 4.81], [3.67, 7.13, 6.51], [2.51, 1.44, 9.46], [0.26, 10.38, 10.08], [10.63, 4.07, 2.6], [5.51, 10.6, 7.94], [7.83, 9.3, 8.4], [1.69, 7.38, 0.45], [8.6, 0.77, 9.7], [9.83, 7.31, 1.48], [6.51, 1.76, 2.2], [5.51, 8.09, 9.4], [4.51, 9.91, 5.52], [7.92, 1.49, 7.0], [9.9, 4.84, 5.04], [8.92, 2.55, 0.95], [1.69, 5.77, 3.01], [3.05, 1.23, 2.21], [4.93, 9.7, 2.83], [8.99, 10.31, 1.81], [3.52, 5.84, 9.67], [0.98, 8.4, 6.41], [9.74, 4.96, 10.67], [7.76, 6.65, 8.71], [10.53, 2.55, 9.59], [2.32, 4.0, 0.62]]}}, "density": {"method": "The volume that VASP's r²SCAN+rVV10 gave after the learned potential's quench.", "known_error": "It was 4% from the measured density (root mean square) in 45 oxide glasses and dense films.", "g_per_cm3": 5.8}, "thermal_conductivity": {"method": "Calculated by the harmonic theory of Allen and Feldman, in r²SCAN+rVV10 without spin, by our plane-wave PAW DFT code. That relaxed the cell's atoms again at its volume, to 0.003 eV/Å, and found its force constants by perturbation theory, at 500 eV and Γ. They were interpolated to 4×4×4 wavevectors, with the long-ranged forces of the Born charges. A mode's diffusivity sums its couplings to the others by the heat flux, and we gave that sum's delta function a Gaussian's standard deviation of 1.2 meV, which is four spacings of the lower half of the modes. The modes have Bose–Einstein statistics, and the structure is frozen at every temperature. Anharmonicity, the long free paths of sound waves, any electrons' heat and a film's interfaces are left out.", "known_error": "It usually reads low, and it failed its check on films. For about 55 bulk oxide glasses at room temperature, it gave a median 0.8 of the measured value, and 0.65 to 1.1 for eight in ten. About a quarter of those were measured as diffusivities, which we multiplied by our own heat capacities. For 19 oxide and nitride films the median was 0.8 too, but that range was 0.5 to 1.6, and it predicted the changes between one laboratory's films no better than assuming none. In–Zn and In–Ga–Zn oxides read 0.45 to 0.75, and no oxide of Hf or Zr could be checked. Other temperatures are nearly unchecked, and the cold values can be much lower still, as Si₃N₄'s was at 100 K.", "at_300_k_w_per_m_k": 0.793, "along_x_y_and_z_at_300_k_w_per_m_k": [0.803, 0.765, 0.81], "by_temperature_w_per_m_k": {"100 K": 0.413, "150 K": 0.56, "200 K": 0.666, "250 K": 0.74, "300 K": 0.793, "400 K": 0.858, "500 K": 0.894, "600 K": 0.916}}, "dielectric_response": {"method": "Perturbation theory in r²SCAN+rVV10 by our DFT code, on a shifted 2×2×2 mesh, with the ions' part from the harmonic modes at Γ. One soft mode can dominate that part in a cell.", "known_error": "These weren't themselves checked against measurements. In 356 oxide cells both constants were a median 2% above those of a method in VASP, whose static constant erred by about 25% against measured oxides. That one was 1.6 to 1.8 times too high for five of nine films with much La or Zr, and only 0.4 to 0.6 of the four highest measured constants, those of Nb₂O₅, SrTa₂O₆, LaLuO₃ and a bismuth borate.", "electronic_dielectric_constant": 3.89, "static_dielectric_constant": 13.8, "mean_born_charges_e": {"Al": 2.82, "In": 3.21, "O": -2.05}}, "run_times": ["r²SCAN+rVV10 relaxation, perturbation theory with a field and Allen–Feldman sums in our DFT code (100 atoms): 556 s on 16 vCPUs (AMD EPYC)."]}